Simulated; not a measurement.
{"formula": "Sc5HfP6", "space_group": "C2/m", "property": "relaxed structure and formation energy", "method": {"name": "r²SCAN", "program": "dft", "known_error": "On compounds other than oxides and halides in our tests, it missed measured formation enthalpies by 0.06 eV per atom and volumes by 1.6% on average. Its competing phases and elements may have used any of our builds. Put on one zero, their energies agreed within 0.13 meV per atom in nine of ten, but about one magnetic run in fifty ended in another state."}, "notes": ["A learned potential took the relaxation's first steps, and DFT finished it. No distortion of lower symmetry was looked for, except any that an order of spins or orbitals brings, so the crystal may be unstable against one.", "The values with spin–orbit coupling rest on a further run, with no atom moved. All the others leave it out.", "The hull is built from a list of measured and predicted phases of these elements, in the same method. Most of those were relaxed by a learned potential and then loosely by DFT, which in a few left the potential's cell as it was.", "In our tests the cohesive energies of 22 transition metals missed by 0.4 eV per atom on average, and a compound carries its elements' errors in proportion.", "The states at the Fermi level are averaged over about 0.1 eV.", "A label such as Sc1 counts that element's sites, in the structure's order.", "The formation energy is relative to hcp Sc (ferromagnetic in r²SCAN, unlike the real metal; the moments lower that metal by about 40 meV per Sc atom), hcp Hf and black P (measured enthalpies usually start from red P or else from white P, which lies higher).", "Our list of phases has no other structure of this formula, so none was compared."], "structure": {"cell": {"a": 6.487, "b": 11.233, "c": 6.488, "beta": 109.44}, "sites": [["Sc", "2a", 0, 0, 0], ["Sc", "4g", 0, 0.3326, 0], ["Sc", "4h", 0, 0.1665, 0.5], ["Hf", "2d", 0, 0.5, 0.5], ["P", "4i", 0.2522, 0, 0.7487], ["P", "8j", 0.2482, 0.3346, 0.7486]], "relaxed_in": "r²SCAN", "before_relaxation": {"source": "a calculated one from the Alexandria database", "space_group": "C2/m", "cell": {"a": 6.485, "b": 11.218, "c": 6.484, "beta": 109.47}, "sites": [["Sc", "2a", 0, 0, 0], ["Sc", "4g", 0, 0.3327, 0], ["Sc", "4h", 0, 0.1665, 0.5], ["Hf", "2d", 0, 0.5, 0.5], ["P", "4i", 0.2518, 0, 0.749], ["P", "8j", 0.2486, 0.3343, 0.7489]]}}, "values": {"formation_energy_eV_per_atom": -1.675, "energy_above_hull_meV_per_atom": 0, "cohesive_energy_eV_per_atom": 5.58, "band_gap_eV": 0.0, "states_at_fermi_level_per_eV_per_atom": 0.17, "unenhanced_sommerfeld_coefficient_mJ_per_K2_per_mol_of_atoms": 0.39, "density_g_per_cm3": 4.39, "volume_Å3_per_atom": 18.57, "magnetic_order": "none", "formation_energy_with_spin_orbit_eV_per_atom": -1.675, "band_gap_with_spin_orbit_eV": 0.0, "states_at_fermi_level_with_spin_orbit_per_eV_per_atom": 0.17, "dimensions_of_bonding": 3, "is_polar": false, "nearest_neighbours_Å": {"Hf–P": 2.63, "Sc–P": 2.65}, "neighbours": {"Sc1": "6 P (4 at 2.65 and 2 at 2.67 Å), 10 Sc (6 at 3.74 and 4 at 3.75 Å) and 2 Hf at 3.75 Å [ScP₆ octahedron]", "Sc2": "6 P (4 at 2.65 and 2 at 2.66 Å), 10 Sc (5 at 3.74, 4 at 3.75 and 1 at 3.76 Å) and 2 Hf at 3.75 Å [ScP₆ octahedron]", "Sc3": "6 P at 2.65 Å, 9 Sc (5 at 3.74 and 4 at 3.75 Å) and 3 Hf (2 at 3.74 and 1 at 3.75 Å) [ScP₆ octahedron]", "Hf": "6 P at 2.63 Å and 12 Sc (4 at 3.74 and 8 at 3.75 Å) [HfP₆ octahedron]", "P1": "1 Hf at 2.63 Å and 5 Sc (4 at 2.65 and 1 at 2.67 Å)", "P2": "1 Hf at 2.63 Å and 5 Sc (4 at 2.65 and 1 at 2.66 Å)"}, "lowest_mixture_of_other_formulas": [{"formula": "Sc3HfP4", "space_group": "C2/m", "share_of_atoms": 0.667, "formation_energy_eV_per_atom": -1.656, "structure_is_from": "our own calculations"}, {"formula": "ScP", "space_group": "Fm-3m", "share_of_atoms": 0.333, "formation_energy_eV_per_atom": -1.693, "structure_is_from": "the Materials Project"}], "energy_above_that_mixture_meV_per_atom": -7}, "notes_on_the_results": {"notes": ["Through their 6 P, Sc1 and Sc2 each share edges with 10 Sc and 2 Hf, and corners with 4 Sc (Sc–P–Sc 179°) and 2 Hf. Through its 6 P, Sc3 shares edges with 9 Sc and 3 Hf, and corners with 6 Sc (Sc–P–Sc 179°). Through its 6 P, Hf shares edges with 12 Sc, and corners with 6 Sc.", "The relaxed crystal is itself among the listed phases, one from Alexandria.", "No lower state came from starting with parallel spins."]}, "run_times": {"relaxation_and_ground_state": ["The learned potential PET-MAD, first guess at the structure, which DFT may not use (12 atoms): 15 s on 4 vCPUs (AMD EPYC).", "r²SCAN single point, 2 runs (12 atoms): 14 s (36 k-points, spin-polarised) and 15 s (160 k-points, light settings) on 4 vCPUs (AMD EPYC).", "r²SCAN single point, 3 runs (12 atoms): from 8 s (160 k-points, spin-polarised, light settings) to 13 s (8×8×8 k-mesh) on 16 vCPUs (AMD EPYC), summing to 30 s.", "r²SCAN relaxation (12 atoms, 192 k-points, 4 steps): 12 s on 16 vCPUs (AMD EPYC).", "r²SCAN single point with band energies (12 atoms, 6×6×6 k-mesh, bands at 282 k-points): 17 s on 16 vCPUs (AMD EPYC).", "r²SCAN single point with density of states (12 atoms, 84 k-points, 672-point k-mesh for the density of states): 11 s on 16 vCPUs (AMD EPYC).", "r²SCAN+SOC single point with density of states (12 atoms, 84 k-points, 672-point k-mesh for the density of states): 36 s on 16 vCPUs (AMD EPYC).", "Together these used 31 vCPU-minutes."]}}